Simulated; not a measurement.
{"formula": "CuMnP2O7", "space_group": "C2", "property": "electronic permittivity and Born charges", "method": {"name": "HSE06 perturbation theory, with the ions held, on the structure from r²SCAN+U (U = 1.7 eV on Mn), in its magnetic order", "program": "dft", "known_error": "In our tests of HSE06 on 15 magnetic insulators, beside four in which it gave no value or didn't finish, the electronic permittivity was typically 6% from the measured one, and no crystal's mean error was much over 10%, except in two compounds of Eu, whose values were 20 and 51% too high."}, "notes": ["The indices and the reflectance, at normal incidence, hold well below the gap and above the vibrations, and the polarisability is by Clausius and Mossotti's relation. A single permittivity is a mean over directions, and the single index and the reflectance follow from the mean electronic permittivity. The principal indices are listed lowest first, and the birefringence is their spread.", "Tensors have x along a and y in the plane of a and b, and a Born tensor is that of the atom at its site's listed position, with a row for each direction of the field. An element's sites are numbered in the structure's order.", "The structure's stability wasn't tested in HSE06.", "The remaining notes are on the crystal's structure and ground state.", "r²SCAN binds monovalent Cu in oxides too weakly against divalent Cu and the metal, by about 0.1 eV for each Cu atom in our test against measurement. So it makes Cu₂O unstable against CuO and Cu, though the real one is stable.", "r²SCAN+U can choose the wrong magnetic order, or give one to a crystal that really has none."], "caution": "Some of these results are doubtful; see the notes after them.", "values": {"electronic_permittivity": 3.13, "refractive_index": 1.77, "principal_refractive_indices": [1.703, 1.775, 1.828], "birefringence": 0.125, "reflectance_below_the_gap": 0.077, "electronic_polarisability_Å3_per_formula_unit": 12.2, "electronic_permittivity_tensor": [[3.0, 0, 0.12], [0, 3.34, 0], [0.12, 0, 3.06]], "born_charges_e": [{"site": "Cu", "mean": 2.36, "tensor": [[2.22, 0, 0.21], [0, 2.53, 0], [0.24, 0, 2.34]]}, {"site": "Mn", "mean": 2.49, "tensor": [[2.43, 0, 0.16], [0, 2.78, 0], [0.2, 0, 2.26]]}, {"site": "P", "mean": 3.99, "tensor": [[4.11, -0.14, 0.04], [-0.07, 3.75, -0.25], [-0.11, -0.05, 4.11]]}, {"site": "O1", "mean": -2.06, "tensor": [[-3.95, 0, 0.82], [0, -0.97, 0], [0.78, 0, -1.27]]}, {"site": "O2", "mean": -1.85, "tensor": [[-1.52, 0.01, -0.71], [-0.13, -1.57, -0.26], [-0.63, -0.13, -2.47]]}, {"site": "O3", "mean": -1.78, "tensor": [[-1.47, 0.07, 0], [0.04, -2.24, 0.82], [0.09, 0.79, -1.64]]}, {"site": "O4", "mean": -1.75, "tensor": [[-1.47, 0.09, 0.08], [-0.03, -2.11, -0.6], [0.05, -0.73, -1.67]]}]}, "structure": {"cell": {"a": 6.745, "b": 8.393, "c": 4.53, "beta": 106.49}, "sites": [["Cu", "2a", 0, 0, 0], ["Mn", "2a", 0, 0.3825, 0], ["P", "4c", 0.209, 0.6932, 0.4079], ["O", "2b", 0, 0.6932, 0.5], ["O", "4c", 0.1217, 0.1874, 0.2835], ["O", "4c", 0.2147, 0.8474, 0.2308], ["O", "4c", 0.2144, 0.5466, 0.2183]], "relaxed_in": "r²SCAN+U (U = 1.7 eV on Mn)", "starting_structure": "a calculated one from the Open Quantum Materials Database"}, "ground_state": {"method": "r²SCAN+U", "program": "dft", "energy_above_hull_meV_per_atom": 30, "magnetic_order": "antiferromagnetic"}, "notes_on_the_results": {"notes": ["Where the gap without exact exchange is narrow or closed, as it is here, HSE06's electronic permittivity can be far off.", "The remaining notes are on the crystal's structure and ground state.", "In a separate calculation of its elastic constants at 0 K, a strain lowered the structure's energy, so it came out mechanically unstable. These values are for it undistorted.", "The crystal lies 30 meV per atom above another structure of this formula, one built by analogy with a form of ZnMnP₂O₇, in space group P2_1/c.", "The crystal has moments on Cu, which has no U, and in our tests on such compounds the gap in r²SCAN+U was typically a third of HSE06's."]}, "run_times": {"this_property": ["HSE06 single point (22 atoms, 30 k-points, spin-polarised): 41 s on 16 vCPUs (AMD EPYC).", "HSE06 DFPT permittivity and Born charges with their ground state (22 atoms, 30 k-points, further k-points of its own for the field's response, spin-polarised): 2.7 min on 32 vCPUs (AMD EPYC).", "Together these used 97 vCPU-minutes."]}}